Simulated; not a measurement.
{"film": "amorphous In–Ga oxide (In:Ga = 2:1)", "defect": "one added H", "series": "Added H atoms in amorphous In–Ga oxide (In:Ga = 2:1), from site to site", "method": "Plane-wave PAW DFT in our DFT code, at the one k-point (¼, ¼, ¼) and at the film's own fixed lattice. r²SCAN found the structures, with the middle of a smooth cutoff at 330 eV in the searches and then at 540 eV. HSE06, DD-PBE0 and HISS are single points at those structures, at 510 eV. DD-PBE0 has 1/ε∞ = 0.259 of exact exchange, by the film's calculated ε∞, and HISS is a double range-separated hybrid. An even number of electrons was relaxed without spin, and then tested for a lower magnetic state in r²SCAN, but in the hybrids only at saddles with a narrow gap. \"HSE06, relaxed\" is no single point, but has each structure converged again in HSE06. At each charge DFT relaxed starting structures about the site, and for a full shell that stayed there a learned potential proposed more. The lowest form at the site was taken, which needn't be the lowest in the cell. Where hops were searched, it then settled, step by step, into any lower minimum that it reaches with its electrons kept, either over less than 0.2 eV or, if that minimum is no hop away, by a way no higher than its lowest hop. Values are for the settled form unless they say otherwise. H was searched throughout one sphere, of radius 3.5 Å about an O, so its forms lie at different places. At +1 it's a hydroxyl. At −1 it was searched as H⁻ on metal, and separately as a hydroxyl beside two electrons that metals trap within 4.2 Å of the H, and a level takes the lower of those in each method unless it says otherwise. That second search mostly began by drawing two metals together as the O between them made way. It had no learned potential, hops or settling, so how fast its form arises is unknown, and charge 0 wasn't started from it. A hop moves an O or H by over 1.5 Å to another site, or changes what an H is bonded to. It keeps any trapped electrons at every minimum and saddle on its way, and in r²SCAN has a barrier back of at least 0.15 eV. Its barrier is r²SCAN's highest saddle over the start, with no zero-point energy or correction for images. Where it has several, those within 0.1 eV of that one were tested too, and some lower ones, as where its prefactor is large. Its rate adds the waiting time over any of them that lengthens the wait by a quarter or more in some method. An untested one may still be the slowest. A rate is along that one way, and counts no time in any minimum but the start. A hop's end may fall further. A single hop may be undone, so these aren't the activation energies of diffusion. Climbing-image nudged elastic bands (NEBs) ran towards the likeliest neighbouring minima. A saddle was sought at each hump, and any that converged was relaxed down both sides, until saddles, or NEBs with no hump, joined the two ends, or a few rounds had run. The lowest hops found are given, with each sort of end in turn. Rates are from harmonic transition-state theory with quantum modes and no thermal expansion, times Skodje and Truhlar's tunnelling factor for a parabolic barrier. A prefactor is one saddle's rate divided by exp(−barrier/kT), so it includes the zero-point energy, which the barrier leaves out. Every method's rate has r²SCAN's prefactor, in which any other mode within 15 cm⁻¹ of zero counts as 15. The modes are the whole cell's, at the lower cutoff. Structures and charges are r²SCAN's. In, Ga and Zn count as bonded to O within 2.65, 2.35 and 2.5 Å, and to H within 2.45, 2.2 and 2.25. A bond to O is broken or made if it passes that by 0.15 Å on both sides. Coordinates are in Å from the O, the vacant site, the H or the middle of two H.", "film's_making": "The film is modelled by 8 cubic, periodic and stoichiometric cells of 180 atoms, with no surface and no hydrogen of their own. A learned potential cooled each from a melt, at 10 K/ps from 1,900 to 700 K, at no pressure. r²SCAN relaxed the cells to zero pressure, though a cube keeps a shear stress of about 1 GPa, and aged them: it put a vacancy (neutral, and +2) or a proton at each O, or a hydride beside each metal atom, relaxed, undid that and relaxed again, and kept any form that was over 0.04 eV lower with no O–O or metal–metal bond. A wider search can still find lower ones. A sputtered or ALD film isn't made so, and its structure may differ.", "known_errors": "At 34 sites r²SCAN's search was repeated with twice the effort and another seed. Of their 50 lowest barriers, 37 stayed within 0.05 eV. The rest moved by a median of 24%, and three several-fold, mostly as the defect began in another form. At the full cutoff and with opposite finite differences, 12 hops' r²SCAN prefactors moved by 0.08 of a decade (root mean square; 20%), but the harmonic approximation itself wasn't tested. Converged again in cells eight times as large, in r²SCAN at the lower cutoff, 61 barriers moved by 0.10 eV (root mean square; 12% of their mean), and most where the defect rearranges the film widely. Nine more had saddles whose filled level lay over r²SCAN's conduction edge or within 0.3 eV of it, and at least four of those ionised. Even with their electrons kept at the defect, the nine fell by 25% on average (17% in HSE06 at those structures), and two by over 75%. At the same structures, 31 r²SCAN barriers differed in VASP by 0.05 eV (root mean square; 6%). Against the RPA at the same structures, 36 barriers of defects with H were on average 12% lower in r²SCAN, and 7 to 8% in HSE06 and DD-PBE0, while HISS's scattered by 12%. For 24 of bare vacancies, the root mean square difference was 5% in HSE06 and DD-PBE0, 10% in r²SCAN and 14% in HISS. ", "lab_check": "We found no measurement of single hops in a film, or of H⁻'s, so only H⁺'s long-range diffusion was tested. For H⁺ in crystalline In₂O₃, HSE06's diffusivity at 450 °C was 6 times the measured one, within our bar of 30 times, but its activation energy was 44% (0.21 eV) too high, which misses our bar of 25%. In amorphous InGaZnO₄, HSE06's diffusivity (a geometric mean of eight cells) was off from four measured ones by a factor of 12 (from the logarithms' root mean square), within the bar of 30, being about 12 times too low at 100 °C and 19 times too high at 400. Its activation energy was 54% (0.44 eV) over the slope through those four, which misses the bar of 25%, and the other methods' were 46 to 68% over. The search was widened after the first comparison, in which HSE06 had a factor of 14 and 61%. The four are from one study, by way of a later paper's figure, of films rich in H whose ratio we took to be 1:1:1, and don't lie on one line: deuterium's slope up to 200 °C is 0.89 eV, and H's from 300 °C is 1.29. In crystalline ZnO, where we set no bar as measured slopes disagree, HSE06's diffusivity at 300 °C was about 85 times two measured ones, which traps may lower. Models of films' anneals and transistors' drift that were built on like calculations have missed their tests against measurements.", "cell": {"atoms": "In48 Ga24 O108", "side_Å": 13.19, "film's_density_g/cm³": 6.44}, "site": "cell 4, site 80, an O that was chosen at random, apart from its cell's others", "charges": [{"charge": "+1", "start": {"hydrogen_is": "a hydroxyl", "hydrogen": [{"nearest_O_Å": 0.971, "next_O_Å": 2.42, "between_those_O_Å": 2.76, "nearest_O's_metals": "In at 2.22 Å (5 O), Ga at 2.22 Å (6 O), In at 2.43 Å (6 O)", "Bader_charge_e": 0.57}]}, "search": "19 relaxations at neighbouring places, 33 NEBs and 38 saddles", "hops": [{"hop": "the proton moves to another O", "saddles_on_the_way": 2, "H_moves_Å": [3.4], "film's_change": {"furthest_move": "In by 0.66 Å", "move_over_0.5_Å": "1 In", "bonds_broken": "1 In–O", "bonds_made": "2 In–O"}, "saddle": {"its_unstable_mode_moves_most": "H", "hydrogen": [{"nearest_O_Å": 1.208, "next_O_Å": 1.23, "between_those_O_Å": 2.43, "nearest_O's_metals": "Ga at 1.95 Å (6 O), In at 2.09 Å (5 O)", "Bader_charge_e": 0.61}], "atoms_within_3.5_Å_of_the_moving_H_xyz": "H 0.00 0.00 0.00; O -1.19 -0.09 0.22; O 1.18 0.31 -0.19; In -1.32 1.91 -0.39; Ga -1.01 -1.11 1.87; Ga 1.84 -0.92 -1.39; O 0.22 0.30 2.56; O 0.40 -2.25 1.26; In 1.58 1.62 1.33; O 0.57 -0.37 -2.74; O -0.36 2.61 1.43; Ga -0.53 -2.99 -0.16; O 0.88 -2.60 -1.43; O 0.14 3.05 -1.44; O -1.83 -2.53 -1.46", "imaginary_wavenumber_cm⁻¹": 690}, "end": {"hydrogen_is": "a hydroxyl", "hydrogen": [{"nearest_O_Å": 0.989, "next_O_Å": 1.87, "between_those_O_Å": 2.81, "nearest_O's_metals": "Ga at 1.96 Å (5 O), In at 2.20 Å (6 O), In at 2.41 Å (5 O)", "Bader_charge_e": 0.61}]}, "end_over_the_start_eV": {"r²SCAN": 0.25, "HSE06": 0.32, "DD-PBE0": 0.33, "HISS": 0.41}, "barrier_eV": {"r²SCAN": 0.77, "HSE06": 0.74, "DD-PBE0": 0.74, "HISS": 0.75, "HSE06, relaxed": 0.72}, "barrier's_range_across_methods": {"eV": 0.06, "percent_of_their_mean": 8}, "repeats": [{"method": "Exact exchange with RPA correlation in our DFT code, on r²SCAN's orbitals, with a screening cutoff of 200 eV and at the same k-point and structures. The program warns of so coarse a mesh, but in one InGaZnO₄ cell a 2×2×2 one moved a level and two barriers by under 0.01 eV (about 1% of a barrier).", "barrier_eV": 0.81}], "zero-point_change_eV": -0.09, "rates": {"100 °C": {"prefactor_THz": 43.0, "log10_of_the_rate_per_second": {"r²SCAN": 3.2, "HSE06": 3.6, "DD-PBE0": 3.6, "HISS": 3.5, "HSE06, relaxed": 4.0}, "range_in_decades": 0.8, "H's_rate_over_D's": 4.0}, "250 °C": {"prefactor_THz": 15.0, "log10_of_the_rate_per_second": {"r²SCAN": 5.7, "HSE06": 6.1, "DD-PBE0": 6.0, "HISS": 5.9, "HSE06, relaxed": 6.3}, "range_in_decades": 0.6, "H's_rate_over_D's": 2.8}, "400 °C": {"prefactor_THz": 8.8, "log10_of_the_rate_per_second": {"r²SCAN": 7.2, "HSE06": 7.4, "DD-PBE0": 7.4, "HISS": 7.3, "HSE06, relaxed": 7.6}, "range_in_decades": 0.4, "H's_rate_over_D's": 2.3}}, "notes": ["At the end, relaxing in HSE06 led to another structure, with a move of 0.9 Å, so that has no value."]}, {"hop": "the proton moves to another O", "saddles_on_the_way": 1, "H_moves_Å": [1.37], "film's_change": {"furthest_move": "O by 0.74 Å", "move_over_0.5_Å": "1 O", "bonds_broken": "1 In–O and 1 Ga–O"}, "saddle": {"its_unstable_mode_moves_most": "H", "hydrogen": [{"nearest_O_Å": 1.188, "next_O_Å": 1.32, "between_those_O_Å": 2.47, "nearest_O's_metals": "In at 2.17 Å (6 O), In at 2.20 Å (5 O), In at 2.27 Å (7 O)", "Bader_charge_e": 0.62}], "atoms_within_3.5_Å_of_the_moving_H_xyz": "H 0.00 0.00 0.00; O -1.14 -0.30 0.12; O 1.29 -0.13 -0.25; In -0.32 -2.09 -1.00; O 0.70 -0.40 2.34; Ga 2.11 -1.21 1.16; In -1.61 -0.44 2.23; O -0.04 2.40 1.55; O -1.21 -0.96 -2.52; O 0.99 -2.74 0.60; In 2.40 1.24 -1.39; In -2.85 1.02 -0.31; O 0.67 1.61 -2.61; In 1.68 1.48 2.29", "imaginary_wavenumber_cm⁻¹": 1044}, "end": {"hydrogen_is": "a hydroxyl", "hydrogen": [{"nearest_O_Å": 0.98, "next_O_Å": 2.27, "between_those_O_Å": 2.94, "nearest_O's_metals": "In at 2.20 Å (6 O), In at 2.24 Å (5 O), In at 2.37 Å (6 O)", "Bader_charge_e": 0.61}]}, "end_over_the_start_eV": {"r²SCAN": 0.58, "HSE06": 0.57, "DD-PBE0": 0.58, "HISS": 0.62}, "barrier_eV": {"r²SCAN": 0.88, "HSE06": 0.9, "DD-PBE0": 0.91, "HISS": 1.01, "HSE06, relaxed": 0.88}, "barrier's_range_across_methods": {"eV": 0.13, "percent_of_their_mean": 14}, "zero-point_change_eV": -0.13, "rates": {"100 °C": {"prefactor_THz": 750.0, "log10_of_the_rate_per_second": {"r²SCAN": 3.1, "HSE06": 2.8, "DD-PBE0": 2.6, "HISS": 1.3, "HSE06, relaxed": 3.0}, "range_in_decades": 1.8, "H's_rate_over_D's": 5.4}, "250 °C": {"prefactor_THz": 180.0, "log10_of_the_rate_per_second": {"r²SCAN": 5.8, "HSE06": 5.6, "DD-PBE0": 5.5, "HISS": 4.6, "HSE06, relaxed": 5.8}, "range_in_decades": 1.3, "H's_rate_over_D's": 3.3}, "400 °C": {"prefactor_THz": 89.0, "log10_of_the_rate_per_second": {"r²SCAN": 7.4, "HSE06": 7.2, "DD-PBE0": 7.2, "HISS": 6.4, "HSE06, relaxed": 7.4}, "range_in_decades": 1.0, "H's_rate_over_D's": 2.6}}, "notes": ["At the end, relaxing in HSE06 led to another structure, with a move of 0.7 Å, so that has no value."]}, {"hop": "the proton moves to another O", "saddles_on_the_way": 1, "H_moves_Å": [1.72], "film's_change": {"furthest_move": "O by 0.41 Å"}, "saddle": {"its_unstable_mode_moves_most": "H", "hydrogen": [{"nearest_O_Å": 1.24, "next_O_Å": 1.24, "between_those_O_Å": 2.39, "nearest_O's_metals": "Ga at 1.87 Å (4 O), In at 2.28 Å (5 O), In at 2.43 Å (6 O)", "Bader_charge_e": 0.61}], "atoms_within_3.5_Å_of_the_moving_H_xyz": "H 0.00 0.00 0.00; O -0.17 0.73 -0.99; O 0.77 -0.71 0.67; In 2.05 0.49 -0.51; Ga -1.14 -0.22 -2.27; O -1.95 -1.55 -1.32; In -1.13 -2.60 0.28; Ga 1.37 -1.66 2.26; O -2.56 -1.34 1.34; In -1.72 2.57 -1.34; O 0.61 -3.20 -0.96; O -0.39 3.42 0.10; O -0.74 1.87 2.81", "imaginary_wavenumber_cm⁻¹": 1213}, "end": {"hydrogen_is": "a hydroxyl", "hydrogen": [{"nearest_O_Å": 0.976, "next_O_Å": 2.15, "between_those_O_Å": 2.77, "nearest_O's_metals": "Ga at 1.93 Å (4 O), In at 2.34 Å (5 O), In at 2.48 Å (6 O)", "Bader_charge_e": 0.59}]}, "end_over_the_start_eV": {"r²SCAN": 0.55, "HSE06": 0.56, "DD-PBE0": 0.56, "HISS": 0.59}, "barrier_eV": {"r²SCAN": 0.94, "HSE06": 0.89, "DD-PBE0": 0.9, "HISS": 0.91, "HSE06, relaxed": 0.84}, "barrier's_range_across_methods": {"eV": 0.1, "percent_of_their_mean": 12}, "zero-point_change_eV": -0.11, "rates": {"100 °C": {"prefactor_THz": 950.0, "log10_of_the_rate_per_second": {"r²SCAN": 2.2, "HSE06": 2.9, "DD-PBE0": 2.8, "HISS": 2.7, "HSE06, relaxed": 3.6}, "range_in_decades": 1.4, "H's_rate_over_D's": 6.9}, "250 °C": {"prefactor_THz": 210.0, "log10_of_the_rate_per_second": {"r²SCAN": 5.2, "HSE06": 5.7, "DD-PBE0": 5.7, "HISS": 5.5, "HSE06, relaxed": 6.2}, "range_in_decades": 1.0, "H's_rate_over_D's": 3.6}, "400 °C": {"prefactor_THz": 100.0, "log10_of_the_rate_per_second": {"r²SCAN": 6.9, "HSE06": 7.3, "DD-PBE0": 7.3, "HISS": 7.2, "HSE06, relaxed": 7.7}, "range_in_decades": 0.8, "H's_rate_over_D's": 2.7}}, "notes": ["At the end, relaxing in HSE06 led to another structure, with a move of 0.9 Å, so that has no value."]}]}, {"charge": "−1", "start": {"hydrogen_is": "H on metal", "hydrogen": [{"nearest_O_Å": 2.508, "its_metals": "In at 1.79 Å (4 O), In at 2.27 Å (6 O)", "Bader_charge_e": -0.42}]}, "search": "22 relaxations at neighbouring places, 12 NEBs and 22 saddles", "ionising": "It can give electrons to the conduction band, as it becomes a hydroxyl. In r²SCAN the lowest such way found has its top 0.98 eV over the start. That is only an upper bound, and has no rate, since the band lies well over its true edge at this k-point. That way is lower than any hop that was found at this charge, so in r²SCAN it would probably ionise first.", "hops": [{"hop": "H moves among the metals", "saddles_on_the_way": 1, "H_moves_Å": [3.36], "film's_change": {"furthest_move": "In by 0.49 Å", "bonds_made": "1 In–O"}, "saddle": {"its_unstable_mode_moves_most": "H", "hydrogen": [{"nearest_O_Å": 2.161, "its_metals": "Ga at 1.62 Å (4 O), In at 2.00 Å (5 O), In at 2.21 Å (5 O)", "Bader_charge_e": -0.48}], "atoms_within_3.5_Å_of_the_moving_H_xyz": "H 0.00 0.00 0.00; Ga -0.78 0.17 -1.40; In -0.50 -1.59 1.10; O 1.17 -0.38 1.78; O 0.48 1.84 -1.05; In 2.02 0.87 0.27; O -1.68 -1.40 -0.65; O 0.14 -0.76 -2.73; O 0.90 -2.75 -0.12; O -2.21 1.22 -1.92; O -2.30 -0.95 2.10; In 1.75 -2.09 -1.93; O 3.05 -0.53 -1.31; In -1.49 3.00 -0.70", "imaginary_wavenumber_cm⁻¹": 369}, "end": {"hydrogen_is": "H on metal", "hydrogen": [{"nearest_O_Å": 2.33, "its_metals": "In at 1.83 Å (5 O), In at 1.95 Å (5 O)", "Bader_charge_e": -0.47}]}, "end_over_the_start_eV": {"r²SCAN": 0.59, "HSE06": 0.61, "DD-PBE0": 0.62, "HISS": 0.7}, "barrier_eV": {"r²SCAN": 1.27, "HSE06": 1.3, "DD-PBE0": 1.32, "HISS": 1.44, "HSE06, relaxed": 1.3}, "barrier's_range_across_methods": {"eV": 0.17, "percent_of_their_mean": 13}, "repeats": [{"method": "Exact exchange with RPA correlation in our DFT code, on r²SCAN's orbitals, with a screening cutoff of 200 eV and at the same k-point and structures. The program warns of so coarse a mesh, but in one InGaZnO₄ cell a 2×2×2 one moved a level and two barriers by under 0.01 eV (about 1% of a barrier).", "barrier_eV": 1.32}], "zero-point_change_eV": 0.0, "rates": {"100 °C": {"prefactor_THz": 19.0, "log10_of_the_rate_per_second": {"r²SCAN": -3.9, "HSE06": -4.3, "DD-PBE0": -4.5, "HISS": -6.1, "HSE06, relaxed": -4.3}, "range_in_decades": 2.2, "H's_rate_over_D's": 1.0}, "250 °C": {"prefactor_THz": 23.0, "log10_of_the_rate_per_second": {"r²SCAN": 1.1, "HSE06": 0.8, "DD-PBE0": 0.7, "HISS": -0.5, "HSE06, relaxed": 0.8}, "range_in_decades": 1.6, "H's_rate_over_D's": 1.1}, "400 °C": {"prefactor_THz": 26.0, "log10_of_the_rate_per_second": {"r²SCAN": 3.9, "HSE06": 3.7, "DD-PBE0": 3.5, "HISS": 2.6, "HSE06, relaxed": 3.6}, "range_in_decades": 1.2, "H's_rate_over_D's": 1.2}}, "notes": ["At the end, relaxing in HSE06 led to another structure, with a move of 0.7 Å, so that has no value."]}, {"hop": "H moves among the metals", "saddles_on_the_way": 1, "H_moves_Å": [2.47], "film's_change": {"furthest_move": "O by 0.77 Å", "move_over_0.5_Å": "1 O and 3 In", "bonds_broken": "2 In–O", "bonds_made": "3 In–O and 2 Ga–O"}, "saddle": {"its_unstable_mode_moves_most": "H", "hydrogen": [{"nearest_O_Å": 2.508, "its_metals": "In at 2.09 Å (5 O)", "Bader_charge_e": -0.44}], "atoms_within_3.5_Å_of_the_moving_H_xyz": "H 0.00 0.00 0.00; In 1.99 -0.01 -0.66; O 0.66 0.56 -2.35; O 1.58 -2.01 -0.03; O -0.12 1.22 2.29; In -2.67 -0.33 0.13; O 0.20 2.76 -0.56; Ga -0.08 2.75 1.25; O -1.30 -1.96 -1.91; In -0.28 -3.02 -0.39; In -1.10 1.99 -2.07; O -1.98 -2.29 0.73; O -2.60 1.69 -0.54; O 2.64 1.15 1.28; Ga -0.46 -0.73 -3.05; O 0.50 -1.73 2.75; In 1.52 0.15 2.93", "imaginary_wavenumber_cm⁻¹": 472}, "end": {"hydrogen_is": "H on metal", "hydrogen": [{"nearest_O_Å": 2.485, "its_metals": "In at 1.83 Å (5 O), In at 1.98 Å (5 O)", "Bader_charge_e": -0.44}]}, "end_over_the_start_eV": {"r²SCAN": 0.69, "HSE06": 0.78, "DD-PBE0": 0.79, "HISS": 0.92, "HSE06, relaxed": 0.78}, "barrier_eV": {"r²SCAN": 1.32, "HSE06": 1.49, "DD-PBE0": 1.51, "HISS": 1.77, "HSE06, relaxed": 1.51}, "barrier's_range_across_methods": {"eV": 0.44, "percent_of_their_mean": 29}, "zero-point_change_eV": -0.12, "rates": {"100 °C": {"prefactor_THz": 340.0, "log10_of_the_rate_per_second": {"r²SCAN": -3.4, "HSE06": -5.6, "DD-PBE0": -5.8, "HISS": -9.3, "HSE06, relaxed": -5.8}, "range_in_decades": 6.0, "H's_rate_over_D's": 2.1}, "250 °C": {"prefactor_THz": 170.0, "log10_of_the_rate_per_second": {"r²SCAN": 1.5, "HSE06": -0.1, "DD-PBE0": -0.3, "HISS": -2.8, "HSE06, relaxed": -0.3}, "range_in_decades": 4.3, "H's_rate_over_D's": 1.7}, "400 °C": {"prefactor_THz": 120.0, "log10_of_the_rate_per_second": {"r²SCAN": 4.2, "HSE06": 2.9, "DD-PBE0": 2.8, "HISS": 0.9, "HSE06, relaxed": 2.8}, "range_in_decades": 3.3, "H's_rate_over_D's": 1.5}}}]}], "note_on_the_runs": "A run of rough relaxations has up to four, with the time of all and the steps of the longest.", "run_times": ["rough r²SCAN relaxations of a search, in our DFT code, 11 runs (181 atoms): 144 to 600 s each on 8 vCPUs (AMD EPYC).", "rough r²SCAN bands, with their saddles and descents, in our DFT code, 45 runs (181 atoms): 186 to 2,540 s each on 8 vCPUs (AMD EPYC, Intel Xeon).", "r²SCAN saddle search and single point, in our DFT code, 6 runs (181 atoms): 201 to 361 s each on 8 vCPUs (AMD EPYC).", "single points in HSE06, DD-PBE0, HISS, with the search for lower states, in our DFT code, 10 runs (181 atoms): 38 to 77 s each on one H200.", "HSE06 saddle search and single point, in our DFT code, 5 runs (181 atoms): 29 to 95 s each on one H200.", "r²SCAN relaxation and single point, in our DFT code, 5 runs (181 atoms): 201 to 246 s each on 8 vCPUs (AMD EPYC).", "HSE06 relaxation and single point, in our DFT code, 4 runs (181 atoms): 23 to 26 s each on one H200.", "the whole cell's rough r²SCAN force constants, by finite differences, in our DFT code, 7 runs (181 atoms): 196 to 224 s each on one H200.", "single point with r²SCAN, then the RPA, in our DFT code, 4 runs (181 atoms): 98 to 99 s each on one H200.", "HSE06 relaxation and single point, in our DFT code (181 atoms): 23 s on one H100."]}